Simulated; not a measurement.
{"fragment": "O", "formula": "O", "covered_by": "(Cp)*, 4 in the cell, or 2.4 a nm²", "abbreviations": {"Cp": "cyclopentadienyl, C5H5"}, "face": "Mo(321)", "about": "Part of a network of reactions for the thermal atomic layer deposition of Mo on itself. The slab was cut from the crystal at rev-vdW-DF2's lattice (a = 3.149 Å), and is 8.2 Å thick, with its lowest 45% of atoms held. It has narrow (110) terraces, between close-packed steps. In rev-vdW-DF2's tests of this slab with Cl, CO and an adatom, a finer k-mesh than the energies' moved an energy of adsorption by up to 0.02 eV (0.9%), a wider cell (where the site was the same) by 0.010 eV (0.5%), and more held layers by 0.007 eV (0.4%), where the percentages are of those energies' mean size.", "method": "Plane-wave PAW DFT in our DFT code. rev-vdW-DF2 made the structures and vibrations, from starts that learned potentials proposed, and r²SCAN+rVV10, optB88-vdW and RPBE are single points on those structures. optB88-vdW is close kin to rev-vdW-DF2, so their agreement shows little. RPBE has no dispersion, so it binds large fragments too weakly, to the slab and to each other. A star marks what is adsorbed. Energies are electronic, with no zero-point energy unless they say so. PET-MAD ran with D3 dispersion. The slab is Mo99, with its lowest 45 atoms held, in a cell of 1.67 nm² by 25 Å, with a dipole correction. Its k-mesh is 2×2 shifted for structures and 2×2 shifted for energies, which are extrapolated from a Gaussian smearing of 0.2 eV. Each energy had a search for lower electronic states. rev-vdW-DF2's also tested for a magnet, and the other methods have spin only where it found one. In a bond or a structure the slab's atoms are marked (s) and the layer's (l), and z is from the slab's highest atom under the layer alone. Atoms count as bonded within 1.22 times the sum of their covalent radii plus 0.1 Å, and hollows of different stacking aren't told apart. Wavenumbers are with the slab held still, so by the reduced mass the stretch of a bond to one of its atoms is too low, by up to about half where that atom is much the lighter. The layer is held still too, so the stretch of a heavy atom's bond to one of its light atoms can be several times too low. The layer's copies are spectators, and whatever the equation names is added to them. Every structure has that same count, which stay whole on the slab but are arranged anew, and its energy is taken against the layer alone, as its own search arranged it, which needn't be the lowest way. What is added can squeeze the spectators into the rest of a small cell, which can cost more than on a wide face at this coverage. Only a metal atom that is added, bare or in a complex, may bond to spectators, and not if one of its ligands is their like. Any other bond to one counts as another species, and so as another step. Whether such a layer would form, or last at a process's temperature, isn't tested here.", "the_layer_alone_in_rev-vdW-DF2": {"copies_by_their_bonds": {"C to 1 Mo; C to 2 Mo (×4)": 2, "C to 1 Mo (×4); C to 2 Mo": 2}}, "known_errors": ["Against 9 binding energies of H, O and small molecules on Ru, Rh and Ir, derived from measurements, the mean absolute error was 0.33 eV (29% of the mean size) in rev-vdW-DF2, 0.49 (43%) in r²SCAN+rVV10, 0.33 (29%) in optB88-vdW and 0.29 (25%) in RPBE. In rev-vdW-DF2, all of them were too strong. RPBE's error is mostly that of NH₃ and two alkanes, which it binds too weakly or not at all. In rev-vdW-DF2, 7 differences between them of over 0.2 eV (0.61 on average) were 25% off, and 100% had the right sign. So rev-vdW-DF2 missed our pass mark (0.2 eV and 25%, with differences under 50% off and 85% right in sign). Trends between faces are barely tested. No measured case had a halogen, a precursor or a large ligand, or was on Mo or a compound.", "That check is of clean faces. Among spectators only two values were checked, water's binding among O on Ru and CO's barrier to burning among O on Rh (with 0.44 of a layer, against the measured 0.5), and the mean absolute error was 0.18 eV (20% of the mean size) in rev-vdW-DF2, 0.33 (37%) in r²SCAN+rVV10, 0.18 (21%) in optB88-vdW and 0.27 (30%) in RPBE. These are too few for a pass.", "A lower arrangement may exist. A fragment that is no step's reactant has seldom had such a start.", "Of 161 random states and tops on covered faces, a search twice as long from another seed found one lower by over 0.1 eV for 29 (18%), by 1.12 eV at most, and only a higher one for 25. It found one for 1 of the 2 that had none.", "In 14 random cases with no spin in the narrower cells, VASP's r²SCAN+rVV10 gave the saddles' heights over their two ends within 0.008 eV of this program's on average (1.0% of their mean size), and 0.04 eV at worst."], "search": "The learned potential PET-MAD relaxed 65 starts, and then 32 changes to the lowest. Some were set aside, as a spectator broke up (9 starts). Another learned potential relaxed the lowest again. DFT relaxed 4 of the proposed structures.", "reaction": "H2O(g) → O* + H2(g)", "its_energy_eV": {"covered": {"rev-vdW-DF2": -1.74, "r²SCAN+rVV10": -1.83, "optB88-vdW": -1.82, "RPBE": -1.19, "range": "0.64 eV, 39% of their mean size (0.09 eV without RPBE)", "signs": "agree"}, "clean": {"rev-vdW-DF2": -1.82, "r²SCAN+rVV10": -1.94, "optB88-vdW": -1.89, "RPBE": -1.43}}, "rise_from_the_clean_face_eV": {"rev-vdW-DF2": 0.08, "r²SCAN+rVV10": 0.11, "optB88-vdW": 0.06, "RPBE": 0.23, "range": "0.17 eV, 142% of their mean size (0.05 eV without RPBE)", "signs": "agree"}, "in_rev-vdW-DF2": {"bonded": "O to 3 Mo", "bonded_on_the_clean_face": "O to 3 Mo", "bonds_to_the_slab_Å": {"O1–Mo(s)": [2.02, 2.02, 2.1]}, "bader_charge_e": -1.09, "work_function_eV": {"the_layer_alone": 3.46, "with_it": 3.47}, "wavenumbers_cm-1": "348 379 513", "to_the_nearest_spectators_Å": ["O1–H(l) 2.25", "O1–H(l) 3.06", "O1–H(l) 4.04"], "structure_Å": "O1 0.00 0.00 -0.06; Mo(s) 0.39 -1.32 -1.63; Mo(s) -1.74 0.41 -1.00; Mo(s) 0.74 1.64 -0.99; H(l) -0.43 -1.35 1.69; H(l) -1.39 1.34 2.32; H(l) 2.39 2.65 1.83"}, "notes": ["Some of the clean face's values are from a cell of another width."], "run_times": ["a search for a fragment's layers with the learned potential PET-MAD (189 atoms): 6,942 s on 16 vCPUs (AMD EPYC).", "anneals by molecular dynamics, and relaxations with a learned potential, and not DFT (139 atoms): 116 s on one shared H100.", "relaxations with a learned potential, and not DFT, 2 runs (139 to 140 atoms): 2 s each on one shared H100.", "rev-vdW-DF2 relaxation of a slab in our DFT code, 9 runs (139 to 140 atoms): 289 to 945 s each on 16 vCPUs (AMD EPYC, Intel Xeon).", "rev-vdW-DF2 single point on a slab in our DFT code, with a search for lower electronic states, 4 runs (139 to 140 atoms): 64 to 1,392 s each on 16 vCPUs (AMD EPYC, Intel Xeon).", "a search for a fragment's poses with the learned potential PET-MAD (100 atoms): 98 s on 16 vCPUs (Intel Xeon).", "a search for a fragment's poses among spectators with the learned potential PET-MAD (140 atoms): 452 s on 16 vCPUs (Intel Xeon).", "r²SCAN+rVV10 single point on a slab in our DFT code, with a search for lower electronic states, 2 runs (139 to 140 atoms): 346 to 364 s each on 16 vCPUs (AMD EPYC).", "optB88-vdW single point on a slab in our DFT code, with a search for lower electronic states, 2 runs (139 to 140 atoms): 95 to 276 s each on 16 vCPUs (Intel Xeon).", "RPBE single point on a slab in our DFT code, with a search for lower electronic states, 2 runs (139 to 140 atoms): 71 to 109 s each on 16 vCPUs (AMD EPYC, Intel Xeon).", "rev-vdW-DF2 force constants of an adsorbate by finite differences in our DFT code (140 atoms): 438 s on 16 vCPUs (Intel Xeon)."]}